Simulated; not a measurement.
{"formula": "CAs2O5", "space_group": "P1", "property": "dielectric response", "method": {"name": "r²SCAN perturbation theory for the field, and r²SCAN+rVV10 finite displacements for the vibrations, at 0 K", "program": "dft", "known_error": "In our tests against measurements, in r²SCAN, electronic permittivities of main-group and closed-shell compounds were typically 4% too high (65 crystals), and static ones under 20 were 4% off (85, mostly measured at room temperature)."}, "notes": ["The indices and the reflectance, at normal incidence, hold well below the gap and above the vibrations, and the polarisability is by Clausius and Mossotti's relation. A single permittivity is a mean over directions, and the single index and the reflectance follow from the mean electronic permittivity. The principal indices are listed lowest first, and the birefringence is their spread.", "Tensors have x along a and y in the plane of a and b, and a Born tensor is that of the atom at its site's listed position, with a row for each direction of the field. An element's sites are numbered in the structure's order.", "The listed frequencies are harmonic, at Γ and transverse, with each degenerate set given once. Stability away from Γ wasn't calculated.", "The static permittivity is for a cell that keeps its shape, so it leaves out any part from a piezoelectric strain.", "The remaining notes are on the crystal's structure and ground state.", "The gap in r²SCAN+rVV10 is typically 20 to 30% too narrow, by our tests."], "caution": "The crystal's structure or ground state is in some doubt; see the notes after the results.", "structure": {"cell": {"a": 4.555, "b": 4.905, "c": 5.516, "alpha": 93.15, "beta": 98.22, "gamma": 112.85}, "sites": [["C", "1a", 0, 0, 0], ["As", "1a", 0.0917, 0.5848, 0.6876], ["As", "1a", 0.4907, 0.0716, 0.3781], ["O", "1a", 0.0308, 0.7403, 0.9819], ["O", "1a", 0.2173, 0.2023, 0.1733], ["O", "1a", 0.1822, 0.9291, 0.5587], ["O", "1a", 0.6793, 0.4418, 0.5317], ["O", "1a", 0.7879, 0.0506, 0.8745]], "relaxed_in": "r²SCAN+rVV10", "starting_structure": "a calculated one from the Alexandria database"}, "values": {"static_permittivity": 7.2, "electronic_permittivity": 3.28, "ionic_permittivity": 3.92, "refractive_index": 1.81, "principal_refractive_indices": [1.706, 1.803, 1.918], "birefringence": 0.212, "reflectance_below_the_gap": 0.083, "electronic_polarisability_Å3_per_formula_unit": 11.5, "static_permittivity_tensor": [[5.2, 1.96, 0.82], [1.96, 8.72, -0.08], [0.82, -0.08, 7.68]], "electronic_permittivity_tensor": [[3.1, 0.17, 0.28], [0.17, 3.37, 0.13], [0.28, 0.13, 3.36]], "born_charges_e": [{"site": "C", "mean": 2.38, "tensor": [[2.49, -0.69, 1.4], [-1.06, 2.23, 0.12], [1.14, 1.88, 2.42]]}, {"site": "As1", "mean": 3.15, "tensor": [[2.59, 0.64, 0.04], [0.67, 3.82, 0.45], [0.17, -0.2, 3.03]]}, {"site": "As2", "mean": 3.06, "tensor": [[2.66, 0.75, 0.46], [0.88, 3.22, 0.03], [0.37, 0.1, 3.29]]}, {"site": "O1", "mean": -1.68, "tensor": [[-1.26, 0.78, 0.22], [0.83, -1.86, -0.79], [0.63, -1.2, -1.9]]}, {"site": "O2", "mean": -1.64, "tensor": [[-1.52, -0.05, -0.92], [0.08, -1.09, -0.25], [-1.41, -0.78, -2.3]]}, {"site": "O3", "mean": -1.84, "tensor": [[-1.37, -0.76, 0.62], [-0.72, -2.62, 1.29], [0.53, 1.1, -1.54]]}, {"site": "O4", "mean": -1.86, "tensor": [[-1.72, -0.95, -0.92], [-1.03, -2.46, -1.33], [-0.68, -0.95, -1.4]]}, {"site": "O5", "mean": -1.57, "tensor": [[-1.87, 0.27, -0.9], [0.35, -1.24, 0.48], [-0.75, 0.05, -1.6]]}], "infrared_active_frequencies_cm-1": [109, 121, 149, 157, 186, 224, 257, 268, 316, 345, 458, 516, 575, 621, 672, 743, 801, 832, 1027, 1231, 1647], "permittivity_that_each_adds": [0.33, 0.53, 0.03, 0.29, 0.01, 0.28, 0.42, 0.05, 0.58, 0.06, 0.12, 0.0, 0.11, 0.61, 0.03, 0.12, 0.06, 0.02, 0.04, 0.13, 0.09], "other_optical_frequencies_cm-1": [], "highest_polar_longitudinal_frequency_cm-1": 1716}, "ground_state": {"method": "r²SCAN+rVV10", "program": "dft", "energy_above_hull_meV_per_atom": 57, "magnetic_order": "none"}, "notes_on_the_results": {"notes": ["Light that passes straight through the layers has indices of 1.767 and 1.911, which differ by 0.144.", "For a field straight across the layers the static permittivity is 4.50. Of the 3.92 that the ions add to the mean permittivity, 0.61 comes from the vibration at 621 cm⁻¹ (kinetic energy 92% O), 0.58 from that at 316 cm⁻¹ (71% O and 25% As) and 0.53 from that at 121 cm⁻¹ (75% O and 15% As). The lowest vibration that adds 0.1 or more is at 109 cm⁻¹ (72% O and 25% As), and adds 0.33. The polar vibrations' mean frequency, weighted by what each adds and taken over inverse squares, is 199 cm⁻¹.", "The lowest optical vibration's kinetic energy is 72% O and 25% As, and the highest one's 67% C and 33% O.", "The remaining notes are on the crystal's structure and ground state.", "The crystal's relaxation moved far from the starting structure."]}, "run_times": {"this_property": ["r²SCAN+rVV10 finite-difference Γ-point phonons with their ground state (8 atoms, 100 k-points): 85 s on 16 vCPUs (Intel Xeon).", "r²SCAN DFPT permittivity and Born charges with their ground state (8 atoms, 100 k-points, further k-points of its own for the field's response): 13 s on 16 vCPUs (Intel Xeon).", "Together these used 26 vCPU-minutes."]}}